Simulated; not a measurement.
{"formula": "Ge2Sb2Se5", "space_group": "P-3m1", "property": "Raman spectrum", "method": {"name": "harmonic modes at Γ, from force constants by displacements in r²SCAN+rVV10, and Born charges and Raman tensors by perturbation theory in r²SCAN, with Placzek's formula for a powder's areas at 532 nm and 300 K, off resonance", "program": "The DFT code, with our own scripts for the modes, their symmetries and their areas", "known_error": "In our tests on 40 insulators, half of 110 measured Raman lines were met within 1.4%, and nine in ten within 7%; none of those crystals had an imaginary mode at Γ."}, "notes": ["Strongest means of largest area. Widths aren't calculated, and a narrow line may stand taller.", "Only a few kinds of bond are examined in naming a mode's motion, so it may also stretch others.", "The values leave out spin–orbit coupling."], "caution": "Some of these results are doubtful; see the notes after them.", "structure": {"cell": {"a": 3.997, "c": 16.174}, "sites": [["Ge", "2d", "1/3", "2/3", 0.0998], ["Sb", "2c", 0, 0, 0.3156], ["Se", "1a", 0, 0, 0], ["Se", "2d", "1/3", "2/3", 0.4114], ["Se", "2d", "1/3", "2/3", 0.8027]], "relaxed_in": "r²SCAN+rVV10", "starting_structure": "a calculated one, made by putting other elements into a structure from the Materials Project or the Crystallography Open Database and relaxing it with the learned potential PET-OMat"}, "values": {"lines_allowed_by_symmetry": 8, "strongest_line_cm-1": null, "strongest_line_percent_of_area": null, "strongest_line_efficiency_1e-9_per_cm_per_sr": null, "total_efficiency_1e-9_per_cm_per_sr": null, "lines": [{"frequency_cm-1": 30, "symmetry": "Eg", "area_percent_of_strongest": null, "kinetic_energy_and_motion": "Sb 65%, Se 26%"}, {"frequency_cm-1": 53, "symmetry": "A1g", "area_percent_of_strongest": null, "kinetic_energy_and_motion": "Se 48%, Sb 47%"}, {"frequency_cm-1": 79, "symmetry": "Eg", "area_percent_of_strongest": null, "kinetic_energy_and_motion": "Ge 82%"}, {"frequency_cm-1": 102, "symmetry": "Eg", "area_percent_of_strongest": null, "kinetic_energy_and_motion": "Se 77%, Sb 21%; stretches Sb–Se"}, {"frequency_cm-1": 132, "symmetry": "A1g", "area_percent_of_strongest": null, "kinetic_energy_and_motion": "Se 68%, Ge 27%"}, {"frequency_cm-1": 140, "symmetry": "Eg", "area_percent_of_strongest": null, "kinetic_energy_and_motion": "Se 86%; stretches Sb–Se"}, {"frequency_cm-1": 189, "symmetry": "A1g", "area_percent_of_strongest": null, "kinetic_energy_and_motion": "Ge 67%, Se 33%"}, {"frequency_cm-1": 210, "symmetry": "A1g", "area_percent_of_strongest": null, "kinetic_energy_and_motion": "Se 51%, Sb 49%; stretches Sb–Se"}], "optical_modes_by_where_symmetry_allows_them": {"Raman": "4A1g + 4Eg", "infrared": "4A2u + 4Eu"}, "mean_electronic_permittivity": 28.04}, "ground_state": {"method": "r²SCAN+rVV10", "program": "dft", "energy_above_hull_meV_per_atom": 41, "magnetic_order": "none"}, "notes_on_the_results": {"notes": ["In r²SCAN+rVV10 the least direct gap is only 0.31 eV, under our limit of 0.7 eV, below which a response of third order depends strongly on the gap, and may not be converged. So the lines' areas are unsettled, and nothing that rests on them counts as a value.", "Its lines under 50 cm⁻¹ aren't counted among the strongest, in the shares or in the efficiencies. They lie close to the laser's own line, and their areas go nearly as the inverse square of an unsure frequency. As calculated, and in percent of the strongest line above 50 cm⁻¹, the area is 78 at 30 cm⁻¹.", "By the unsettled areas, the line of largest area above 50 cm⁻¹, at 140 cm⁻¹ and of symmetry Eg, has an efficiency of 250015 × 10⁻⁹ per cm and steradian, and 26% of the area of all the lines above 50 cm⁻¹. Together, they have 964002 × 10⁻⁹ per cm and steradian.", "The line at 102 cm⁻¹ is 95% as strong as the strongest, so a small error could make them change places.", "For the three strongest lines above 50 cm⁻¹ by the unsettled areas, the sites with at least 15% of the kinetic energy are: Se2 (49%) and Se3 (37%) in the Eg line at 140 cm⁻¹; Se3 (51%), Se2 (26%) and Sb (21%) in the Eg line at 102 cm⁻¹; Sb (47%), Se2 (31%) and Se3 (17%) in the A1g line at 53 cm⁻¹. An element's sites are numbered in the structure's order.", "With a least direct gap of only 0.31 eV in r²SCAN+rVV10, the Raman strengths are rough, and in our test a gap of 1.2 eV gave ZnO the wrong strongest line. They grow fast as a gap narrows, so any error in the gap shows in them, and a laser of 2.33 eV that is near the real gap, or above it, gives other strengths, by resonance.", "An imaginary frequency means that in r²SCAN+rVV10 the crystal would distort along that vibration. Moving the atoms along the vibration at 61i cm⁻¹ would lower the space group to Cm or C2, or further, depending on how its components are combined.", "An imaginary mode, Eu at 61i cm⁻¹, isn't Raman-active, and so isn't among the lines.", "Its harmonic spectrum, by frozen waves, has a mode of 60i cm⁻¹ at Γ, so the crystal may distort at 0 K, and all of this is for the undistorted structure.", "The remaining notes are on the crystal's structure and ground state.", "In r²SCAN+rVV10, a gap as narrow as this crystal's is often half the real one, or less."]}, "run_times": {"this_property": ["r²SCAN+rVV10 finite-difference Γ-point phonons with their ground state (9 atoms, 225 k-points): 3.9 min on 4 vCPUs (Intel Xeon Platinum 8488C).", "r²SCAN DFPT permittivity and Born charges with their ground state (9 atoms, 225 k-points, 3,528-point k-mesh for the density and further k-points of its own for the field's response): 84 s on 16 vCPUs (Intel Xeon 6975P-C).", "r²SCAN DFPT Raman tensors and χ⁽²⁾ with their ground state (9 atoms, 72 k-points, 2,420-point k-mesh for the density and further k-points of its own for the field's response): 68 min on 16 vCPUs (AMD EPYC).", "Together these used 19 vCPU-hours."]}}